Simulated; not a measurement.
{"formula": "Sr2Fe2O5", "space_group": "Fmmm", "property": "refractive index and optical absorption", "method": {"name": "r²SCAN+U by independent particles, moved to HSE06's gap, without excitons, local fields, phonons or spin–orbit coupling", "program": "dft", "known_error": "We have no test on magnets, and in our tests on 54 other crystals with direct gaps over 1.2 eV, it missed the refractive index measured below the gap by 3% on average."}, "notes": ["In a magnet one shift for all transitions is crude, and those within an ion's own shell, which colour many such crystals, are missing.", "The onsets share the error of HSE06's gap. In our tests on 44 magnetic insulators of 3d metals, HSE06 missed the measured gap, mostly an edge of absorption, by 0.7 eV on average, and was usually too wide.", "The remaining notes are on the crystal's structure and ground state.", "In our tests on oxides, the gap in r²SCAN with a U missed measured ones by 0.5 eV on average, and was about as often too wide as too narrow.", "r²SCAN+U can choose the wrong magnetic order, or give one to a crystal that really has none."], "structure": {"cell": {"a": 7.83, "b": 8.007, "c": 15.724}, "sites": [["Sr", "16m", 0, 0.2345, 0.143], ["Fe", "8d", 0.25, 0, 0.25], ["Fe", "8g", 0.3198, 0, 0], ["O", "8f", 0.25, 0.25, 0.25], ["O", "8h", 0, 0.3341, 0], ["O", "8i", 0, 0, 0.2581], ["O", "16n", 0.2274, 0, 0.1095]], "relaxed_in": "r²SCAN+U (U = 2.5 eV on Fe)", "starting_structure": "a calculated one from the Materials Project"}, "values": {"refractive_index_at_long_wavelengths": 2.03, "electronic_permittivity": 4.1, "refractive_index_at_589_nm": 2.1, "refractive_index_at_589_nm_by_polarisation": {"along a": 2.11, "along b": 2.04, "along c": 2.15}, "birefringence_at_long_wavelengths": 0.088, "birefringence_at_589_nm": 0.102, "abbe_number": 17, "onset_of_direct_absorption_at_1_per_μm_eV": 3.61, "onset_above_band_gap_eV": 0.49, "onset_of_direct_absorption_at_10_per_μm_eV": 4.1, "direct_absorption_at_589_nm_per_μm": 0, "efficiency_of_an_ideal_solar_cell_0.5_μm_thick_by_direct_absorption_percent": 1.1}, "ground_state": {"method": "r²SCAN+U", "program": "dft", "energy_above_hull_meV_per_atom": 27, "magnetic_order": "antiferromagnetic"}, "notes_on_the_results": {"notes": ["Every transition is moved up by 1.04 eV, which makes the least direct gap 3.31 eV, as in HSE06. The band gap in HSE06 is 3.12 eV, and without phonons nothing is absorbed between the two.", "The transition across r²SCAN+U's least direct gap is weak: its Kane energy 2|p|²/m is 0.04 eV, as a mean over polarisations (0.02 along a, 0.10 along b and 0.00 along c). That is summed over the 2 transitions within about 0.03 eV of the lowest. The first transition at that point whose mean Kane energy is 1 eV or more lies 1.38 eV higher.", "Direct absorption that is under 1 per μm, but can still matter in a thick piece, begins at the least direct gap of 3.31 eV.", "Some polarisation reaches 1 per μm at 3.53 eV, and at 3.83 eV all of them do, a spread of 0.29 eV. By axis, it is first reached at 3.53 eV along a, 3.60 eV along b and 3.83 eV along c. In between, the strongest absorption falls back to 0.94 per μm, at 3.58 eV.", "Up to 10 eV, the mean ε₂, smoothed by 0.1 eV, has peaks of 6.1 at 5.3 eV and 2.2 at 7.4 eV.", "Sunlight (AM1.5G) offers 1.3 mA/cm² above the band gap of 3.12 eV, of which a film 500 nm thick on a mirror, with no reflection at its front, absorbs 0.4 by direct transitions. With only the radiative loss of a perfect absorber with that gap, a film's efficiency would be 1.1%.", "The remaining notes are on the crystal's structure and ground state.", "The crystal's relaxation began in space group C2/m with 18 atoms in the primitive cell, and ended within 0.03 Å of the higher symmetry of space group Fmmm.", "The crystal lies 27 meV per atom above another structure of this formula, one from the Materials Project in space group Pbcm."]}, "run_times": {"this_property": ["HSE06 single point with band energies (36 atoms, 16 k-points, bands at 3 k-points, spin-polarised): 32 s on 32 vCPUs (AMD EPYC).", "r²SCAN+U single point with independent-particle optics (36 atoms, 100 k-points, 50-point k-mesh for the optics, 350 bands, k·p interpolation between the k-points, spin-polarised): 2.4 min on 16 vCPUs (AMD EPYC).", "r²SCAN+U single point with independent-particle optics (36 atoms, 100 k-points, 1 k-point for the optics, 131 empty bands, spin-polarised): 1.8 min on 16 vCPUs (AMD EPYC).", "Together these used 84 vCPU-minutes."]}}